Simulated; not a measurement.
{"formula": "In3Te4", "space_group": "R-3m", "property": "core-level shift in X-ray photoemission", "of": {"line": "Te 3d", "reference": "NiTe₂, in space group 164"}, "method": {"name": "r²SCAN without spin–orbit coupling, with a core electron lifted to the Fermi level on one atom in a supercell of 112 atoms, and the valence electrons relaxed (ΔSCF). Our own script subtracts the reference crystal's result", "program": "VASP 6.6.1", "known_error": "In our tests on 43 lines of metals it missed the measured shifts by 0.3 eV on average, and Pd's and Pt's in intermetallics were about 0.6 too high."}, "notes": ["The sites of Te are numbered as the structure lists them, and a value without a site is the mean over its atoms.", "A positive shift is a higher binding energy than the reference's. The initial-state part is from the level's depth in the ground state, and the screening part is positive where the hole is screened less well than in the reference. Satellites, vibrations and surfaces are left out.", "The level's depth is from the crystal's own cell, and the screening part from two runs of the supercell with the same settings, with the hole and without. There the hole's atom is a species of its own, and the others may have softer PAW files.", "The reference was calculated at its measured structure."], "structure": {"cell": {"a": 4.279, "c": 41.023}, "sites": [["In", "3a", 0, 0, 0], ["In", "6c", 0, 0, 0.4257], ["Te", "6c", 0, 0, 0.1279], ["Te", "6c", 0, 0, 0.2907]], "relaxed_in": "r²SCAN+rVV10", "starting_structure": "a calculated one from the Materials Project"}, "values": {"binding_energy_from_the_fermi_level_eV": 572.22, "binding_energy_shift_eV": -0.4, "initial_state_part_eV": -0.74, "screening_part_eV": 0.34, "binding_energy_from_the_fermi_level_by_site_eV": {"Te1": 572.08, "Te2": 572.35}, "binding_energy_shift_by_site_eV": {"Te1": -0.54, "Te2": -0.27}, "initial_state_part_by_site_eV": {"Te1": -0.91, "Te2": -0.57}, "screening_part_by_site_eV": {"Te1": 0.37, "Te2": 0.3}, "counted_from": "the Fermi level", "reference_counted_from": "the Fermi level"}, "ground_state": {"method": "r²SCAN+rVV10", "program": "our DFT code", "energy_above_hull_meV_per_atom": 23, "magnetic_order": "none"}, "run_times": {"this_property": ["VASP, r²SCAN ground state with its core levels, 2 runs: 47 s (7 atoms, 432 k-points) and 87 s (3 atoms, 3,757 k-points) on 16 vCPUs (AMD EPYC).", "VASP, r²SCAN ΔSCF core-level binding energy from a ground state and a core-hole run, 3 runs: from 10 min (54 atoms, 25 k-points) to 30 min (112 atoms, 2×2×2 k-mesh) on 16 vCPUs, summing to 66 min.", "Together these used 18 vCPU-hours.", "Its runs, timed or not, include those on its reference."]}}